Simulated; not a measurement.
{"formula": "Sr3YCoO6", "space_group": "R-3c", "property": "Bader charges", "method": {"name": "r²SCAN+U (U = 2.3 eV on Co), with Bader's analysis of the density", "program": "our DFT code", "known_error": "In our tests on over 100 crystals, our DFT code's and VASP's mean charges of an element differed by 0.01 e in the median, and by about 0.3 e at most, in perchlorates, where our DFT code's match a calculation with all the electrons."}, "notes": ["A Bader charge is not an oxidation state: in a salt it's usually smaller, and in an alloy it also counts how the atoms share the space.", "Our own script averages the atoms' charges, and gives any maximum of the density on a bond between two like atoms of a non-metal or metalloid to those atoms.", "The remaining notes are on the crystal's structure and ground state.", "In a compound of low-spin Fe, Co or Ni without moments, the gap in r²SCAN+U can be too wide as well as too narrow."], "structure": {"cell": {"a": 9.689, "c": 11.137}, "sites": [["Sr", "18e", 0.3689, 0, 0.25], ["Y", "6a", 0, 0, 0.25], ["Co", "6b", 0, 0, 0], ["O", "36f", 0.0214, 0.1736, 0.393]], "relaxed_in": "r²SCAN+U (U = 2.3 eV on Co)", "starting_structure": "a guess, made by putting other elements into another crystal's structure, and relaxing or resizing it with learned potentials"}, "values": {"mean_charges_e": {"Sr": 1.58, "Y": 2.1, "Co": 1.39, "O": -1.37}, "mean_basin_volumes_Å3": {"Sr": 16.1, "Y": 12.8, "Co": 7.5, "O": 13.7}}, "ground_state": {"method": "r²SCAN+U", "program": "our DFT code", "energy_above_hull_meV_per_atom": 0, "magnetic_order": "none"}, "run_times": {"this_property": ["Our DFT code, r²SCAN+U single point with Bader charges (22 atoms, 128 k-points): 32 s on 4 vCPUs (AMD EPYC)."]}}